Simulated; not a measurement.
{"formula": "KCdAuS2", "space_group": "P2/c", "property": "Mössbauer parameters", "of": {"nucleus": "197Au"}, "method": {"name": "r²SCAN+rVV10", "program": "dft", "known_error": "Those of linear gold(I) were 11 to 38% too small, and those of square-planar gold(III) up to 1.9 mm/s off, most of all where the measured one is near zero."}, "notes": ["Spin–orbit coupling is left out, which can move the gradients at and beside Au. In our tests it moved some heavy elements' by next to nothing, and Bi's in Bi₂Se₃ by over half.", "The line was fitted to shifts from −1.47 to +2.45 mm/s, so one outside that range may be further off.", "The remaining notes are on the crystal's structure and ground state.", "The gap in r²SCAN+rVV10 is typically 20 to 30% too narrow, by our tests."], "values": {"sites": {"Au": {"isomer_shift_mm_per_s": null, "quadrupole_splitting_mm_per_s": -5.98, "Vzz_1e21_V_per_m2": -56.1, "asymmetry": 0.18, "Vzz_axis": "towards a neighbouring S"}}}, "structure": {"cell": {"a": 6.942, "b": 5.312, "c": 7.097, "beta": 104.9}, "sites": [["K", "2e", 0, 0.3026, 0.25], ["Cd", "2f", 0.5, 0.9847, 0.25], ["Au", "2b", 0.5, 0.5, 0], ["S", "4g", 0.2563, 0.192, 0.9467]], "relaxed_in": "r²SCAN+rVV10", "starting_structure": "a calculated one from the Alexandria database"}, "ground_state": {"method": "r²SCAN+rVV10", "program": "dft", "energy_above_hull_meV_per_atom": 6, "magnetic_order": "none"}, "notes_on_the_results": {"notes": ["The parameters are for atoms at rest. Velocities are for the γ ray of 77.3 keV. The splitting has the sign of eQVzz, for the ground level's tabulated quadrupole moment Q of +547 mb (Stone, IAEA, INDC(NDS)-0833, 2021).", "At Au the isomer shift comes out as +2.95 mm/s.", "By Löwdin's projections in the DFT code, Au's d orbitals hold 9.69 electrons, and dxy + dx²−y² − (dxz + dyz)/2 − dz² is +0.25, with z along the axis of Vzz. These counts move charge from anions to cations, so they compare only between sites with like neighbours, and to about 0.03 electron. A positive imbalance makes Vzz more positive, but uneven p orbitals, which aren't counted, often outweigh it.", "The isomer shift is against a source in Pt, from the density at the nucleus by a straight line that is fitted to the measured shifts of 12 sites. It misses those by nearly a fifth of their range, so the shift isn't given as a value."]}, "run_times": {"this_property": ["r²SCAN+rVV10 single point with electric field gradients (10 atoms, 168 k-points): 43 s on 4 vCPUs (Intel Xeon).", "r²SCAN+rVV10 single point (10 atoms, 168 k-points): 13 s on 16 vCPUs (Intel Xeon).", "Together these used 6.3 vCPU-minutes."]}}